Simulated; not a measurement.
{"formula": "FeCr2S4", "space_group": "C2/m", "property": "relaxed structure and formation energy", "method": {"name": "r²SCAN", "program": "dft", "known_error": "On compounds other than oxides and halides in our tests, it missed measured formation enthalpies by 0.06 eV per atom and volumes by 1.6% on average. Its competing phases and elements may have used any of our builds. Put on one zero, their energies agreed within 0.13 meV per atom in nine of ten, but about one magnetic run in fifty ended in another state."}, "notes": ["A learned potential took the relaxation's first steps, and DFT finished it. No distortion of lower symmetry was looked for, except any that an order of spins or orbitals brings, so the crystal may be unstable against one.", "The hull is built from a list of measured and predicted phases of these elements, in the same method. Most of those were relaxed by a learned potential and then loosely by DFT, which in a few left the potential's cell as it was.", "In our tests the cohesive energies of 22 transition metals missed by 0.4 eV per atom on average, and a compound carries its elements' errors in proportion.", "A label such as S1 counts that element's sites, in the structure's order.", "A real form can lie above another if it is made at high pressure or temperature. DFT can also misrank two forms, as r²SCAN puts rutile above anatase, and hcp Co above bcc.", "r²SCAN's large moments can open a gap in a chalcogenide or pnictide of Fe, Co or Ni that is really a metal, as FeSe is, though a real gap may also be over twice as wide.", "r²SCAN can choose the wrong magnetic order, or give one to a crystal that really has none."], "caution": "Some of these results are doubtful; see the notes after them.", "values": {"formation_energy_eV_per_atom": -0.899, "energy_above_hull_meV_per_atom": 30, "cohesive_energy_eV_per_atom": 4.25, "band_gap_eV": 0.07, "gap_is_direct": false, "least_direct_gap_eV": 0.13, "density_g_per_cm3": 4.06, "volume_Å3_per_atom": 16.85, "magnetic_order": "ferrimagnetic", "kind_of_order_is_decided_in_this_method": false, "net_moment_μB_per_formula_unit": 2.0, "dimensions_of_bonding": 3, "is_polar": false, "nearest_neighbours_Å": {"Cr–S": 2.35, "Fe–S": 2.43}, "neighbours": {"Fe": "6 S (2 at 2.43 and 4 at 2.50 Å) and 2 Cr at 2.95 Å [FeS₆ octahedron]", "Cr": "6 S at 2.35 to 2.48 Å and 1 Fe at 2.95 Å [CrS₆ octahedron, angles 85 to 96°]", "S1": "3 Cr (2 at 2.35 and 1 at 2.40 Å) and 1 Fe at 2.43 Å", "S2": "3 Cr (1 at 2.41 and 2 at 2.48 Å) and 2 Fe at 2.50 Å"}, "shortest_distances_of_other_pairs_Å": {"Cr–Cr": 3.38, "Fe–Fe": 3.46}, "lowest_mixture_of_other_formulas": [{"formula": "Cr2S3", "space_group": "R-3", "share_of_atoms": 0.714, "formation_energy_eV_per_atom": -1.044, "structure_is_from": "the Materials Project"}, {"formula": "FeS", "space_group": "P4/nmm", "share_of_atoms": 0.286, "formation_energy_eV_per_atom": -0.55, "structure_is_from": "the Materials Project"}], "energy_above_that_mixture_meV_per_atom": 4}, "measured": ["Measured on FeCr2S4 (daubreeite, spinel type, Fd-3m): density 3.866 g/cm³ (298 K, X-ray diffraction).", "Measured on FeCr2S4 (spinel, Fd-3m): density 3.83 g/cm³ (experimental density).", "Measured on FeCr2S4 (Fd-3m): formation enthalpy -488 kJ/mol (at 298 K, by galvanic cell measurements).", "Measured on Cr2FeS4 (Fd-3m): formation enthalpy -488.4 kJ/mol (powder, 298.15 K, solid-state galvanic cell EMF).", "Measured on Cr2FeS4 (Fd-3m): formation enthalpy -488.4 kJ/mol, or -0.7231 eV/atom (powder, 298.15 K, solid-state galvanic cell EMF).", "Measured on FeCr2S4 (Fd-3m): net moment 0.269 μB/atom (at 4.2 K, by magnetometry, on a single crystal).", "Measured on FeCr2S4 (spinel, Fd-3m): saturation moment per atom 0.214 μB.", "Measured on Cr2FeS4 (Fd-3m): volume 17.85 Å³/atom (diffraction).", "Measured on Cr2FeS4 (Fd-3m): volume 17.83 Å³/atom (diffraction)."], "structure": {"cell": {"a": 12.849, "b": 3.458, "c": 6.03, "beta": 118.29}, "sites": [["Fe", "2a", 0, 0, 0], ["Cr", "4i", 0.2609, 0, 0.2715], ["S", "4i", 0.1299, 0, 0.4519], ["S", "4i", 0.366, 0, 0.0291]], "relaxed_in": "r²SCAN", "before_relaxation": {"source": "a calculated one from the Materials Project", "space_group": "C2/m", "cell": {"a": 11.932, "b": 3.184, "c": 5.674, "beta": 114.97}, "sites": [["Fe", "2a", 0, 0, 0], ["Cr", "4i", 0.2619, 0, 0.3195], ["S", "4i", 0.1065, 0, 0.4398], ["S", "4i", 0.3618, 0, 0.0213]]}}, "notes_on_the_results": {"notes": ["Through its 6 S, Fe shares faces with 2 Cr, edges with 2 Fe, and corners with 12 Cr. Through its 6 S, Cr shares a face with 1 Fe, edges with 6 Cr, and corners with 6 Fe.", "The formation energy is relative to ferromagnetic bcc Fe, antiferromagnetic bcc Cr and orthorhombic S₈.", "The crystal lies 30 meV per atom above another structure of this formula, a measured one (COD 9012149) in space group Fd-3m. That structure has a formation energy of −0.929 eV per atom and 17.6 Å³ per atom, and is listed with 14 atoms in its primitive cell. On its own mesh of k-points, that structure's gap is zero in r²SCAN (a full calculation may find another magnetic order, and a gap that differs by about 1 eV).", "The relaxed crystal is itself among the listed phases, one from the Materials Project, and the Materials Project or the COD lists a sample in its space group.", "The magnetic order is undecided, since the lowest states are too close to rank with confidence.", "The gap depends on the order: in r²SCAN and on the same k-points, another state, with opposed spins and no net moment, has a gap of 0.50 eV.", "The band gap is indirect, from a point near k = (0, 0.23, 0) to a point near k = (1, 0.19, −0.5). Both edges of the gap belong to the majority spin. The least direct gap within one spin lies at a point near k = (1, 0.21, −0.5). Here k is in the reciprocal axes of the conventional cell."]}, "run_times": {"relaxation_and_ground_state": ["r²SCAN single point, 28 runs: from 6 s (7 atoms, 108 k-points, light settings) to 29 s (7 atoms, 384 k-points, spin-polarised) on 4 vCPUs (AMD EPYC), summing to 7.0 min.", "r²SCAN single point, 16 runs (spin-polarised): from 7 s (14 atoms, 64 k-points, light settings) to 16 s (14 atoms, 180 k-points, light settings) on 16 vCPUs, summing to 2.6 min.", "r²SCAN relaxation, 8 runs (spin-polarised): from 10 s (7 atoms, 200 k-points, 2 steps) to 1.8 min (14 atoms, 120 k-points, 7 steps) on 16 vCPUs, summing to 3.8 min.", "r²SCAN single point (14 atoms, 54 k-points, spin-polarised, light settings): 97 s on 4 vCPUs (AMD EPYC).", "r²SCAN single point, 2 runs (14 atoms, 180 k-points, spin-polarised, light settings): 25 to 94 s each on 16 vCPUs (AMD EPYC).", "r²SCAN relaxation, 2 runs (14 atoms, 180 k-points, spin-polarised): 49 s (2 steps) and 2.3 min (9 steps) on 16 vCPUs.", "r²SCAN single point with band energies, 2 runs (7 atoms, 432 k-points, spin-polarised): 11 s (bands at 19 k-points) and 20 s (bands at 485 k-points) on 16 vCPUs.", "Together these used 3.8 vCPU-hours."]}}